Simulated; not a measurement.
{"formula": "AgSbO3", "space_group": "Fd-3m", "property": "an insulator's quasiparticle gap, as photoemission measures it", "method": {"name": "G₀W₀, starting from the crystal as relaxed in r²SCAN", "program": "dft", "settings": {"start": "PBE"}, "as_run": ["G₀W₀ from PBE, by the DFT code, on the structure that r²SCAN relaxed in the DFT code, with the screening's full dependence on frequency and without spin–orbit coupling or phonons."], "by_quantity": ["band gap, least direct gap: G₀W₀ from PBE"], "in_general": "One step of many-body perturbation theory corrects a starting functional's band edges for screened exchange and correlation. Excitons, phonons and spin–orbit coupling, which usually lower absorption edges, are left out. Started from r²SCAN it averaged 0.1 eV above 24 simple solids' measured gaps, and started from HSE06 0.3, scattering by 0.2. Those tests extrapolated the basis, where this calculation takes the DFT code's correction for it, and their errors needn't hold where compact d or f levels form a band edge. The DFT code calculates the quasiparticle levels. Our own scripts extrapolate them in k-points, apply the DFT code's correction for the incomplete basis, interpolate the corrections onto the crystal's denser bands, and for heavy atoms may estimate spin–orbit coupling from its effect in r²SCAN.", "caveats": ["One step of GW depends on its start. From PBE it usually leaves gaps too narrow, most with shallow filled d levels, or where it more than doubles PBE's gap."]}, "notes": ["G₀W₀ from PBE, by the DFT code, on the structure that r²SCAN relaxed in the DFT code, with the screening's full dependence on frequency and without spin–orbit coupling or phonons."], "caution": "Some of these results are doubtful; see the notes after them.", "structure": {"origin_choice": 2, "cell": {"a": 10.285}, "sites": [["Ag", "16c", 0, 0, 0], ["Sb", "16d", 0.5, 0.5, 0.5], ["O", "48f", 0.4257, 0.125, 0.125]], "relaxed_in": "r²SCAN", "starting_structure": "a measured one from the Crystallography Open Database"}, "values": {"band_gap_by_G₀W₀_from_PBE_in_eV": 2.34, "least_direct_gap_by_G₀W₀_from_PBE_in_eV": 2.37, "excess_of_the_least_direct_gap_over_the_band_gap_by_G₀W₀_from_PBE_in_eV": 0.03}, "notes_on_the_results": {"notes": ["Band gap by G₀W₀: 2.34 eV, indirect, from L to Γ. The least direct gap is 2.37 eV, at Γ. Other k-points, in another valley or along a flat band, lie so near an edge in energy that whether the gap is direct is too close to tell. Taken at face value, the valence band is 0.01 eV lower at a point near k = (0.25, 0.25, 0.25) than at L. In r²SCAN the valence-band top is at Γ, where G₀W₀'s band is too near its own top to tell which is higher. Here k is in the reciprocal axes of the conventional cell.", "In PBE, G₀W₀'s two edge states lie 0.42 eV apart. With bare exact exchange in place of PBE's exchange and correlation they would lie 10.1 eV apart, so screening takes back 7.8 eV. The quasiparticles' weights Z are 0.74 at the top and 0.81 at the bottom.", "Convergence: 64 k-points, with the screening and the empty bands cut off at 100 eV, give an unconverged 1.85 eV between the final edge states. Extrapolating the mesh, from 16 and 64 points, changes that by −0.01 eV. The DFT code's own correction for the incomplete basis, taken from two further runs on that finer mesh, one without it and one with it and with the program's own choice of bands and screening cutoff, changes those states' separation by +0.50 eV. The numerical error is about ±0.25 eV, mostly from the basis. That error's share from the basis isn't measured for this crystal, but is taken as 40% of the correction, and at least 0.25 eV.", "The compact d levels of Ag converge very slowly with the basis in GW, so where they form a band edge, the gap rests on the DFT code's correction for that basis, and may be off by a few tenths of an eV. Spin–orbit coupling narrows r²SCAN's gap by 0.13 eV."], "on_the_method": {"caveats": ["The compact d levels of Ag converge very slowly with the basis in GW, so where they form a band edge, the gap rests on the DFT code's correction for that basis, and may be off by a few tenths of an eV.", "The numerical error is about ±0.25 eV, mostly from the basis. That error's share from the basis isn't measured for this crystal, but is taken as 40% of the correction, and at least 0.25 eV."], "uncertainty_of_the_calculation": {"band gap": "0.25 eV"}}}, "run_times": {"this_calculation": ["G₀W₀@PBE quasiparticle energies with their ground state (20 atoms, 16 k-points, 722 bands, 100 eV screening cutoff): 2.8 min on 4 vCPUs (AMD EPYC).", "G₀W₀@PBE quasiparticle energies with their ground state (20 atoms, 4×4×4 k-mesh, 722 bands, 100 eV screening cutoff): 5.9 min on 16 vCPUs (AMD EPYC).", "G₀W₀@PBE quasiparticle energies without the basis correction, with their ground state (20 atoms, 4×4×4 k-mesh, 722 bands, 100 eV screening cutoff): 56 s on 16 vCPUs (Intel Xeon).", "G₀W₀@PBE quasiparticle energies with the basis correction, with their ground state (20 atoms, 4×4×4 k-mesh, 475 bands, 100 eV screening cutoff): 60 s on 16 vCPUs (Intel Xeon).", "r²SCAN single point with band energies (20 atoms, 5×5×5 k-mesh, bands at 3 k-points): 5 s on 4 vCPUs (AMD EPYC 9R45).", "r²SCAN+SOC single point with band energies (20 atoms, 4×4×4 k-mesh, with a search for the band edges over many further k-points): 9 s on 16 vCPUs (AMD EPYC).", "Together these used 2.3 vCPU-hours."]}}